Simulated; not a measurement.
{"material": "In₀.₃₇₅Ga₀.₆₂₅P₀.₃₇₅Sb₀.₆₂₅/Zn₀.₇₅Cd₀.₂₅Se on InP(110)", "family": "junctions between semiconductors of different families", "design": {"substrate": "InP", "face": "110", "first": "In0.375Ga0.625P0.375Sb0.625", "second": "Zn0.75Cd0.25Se"}, "junction": "In₀.₃₇₅Ga₀.₆₂₅P₀.₃₇₅Sb₀.₆₂₅/Zn₀.₇₅Cd₀.₂₅Se on InP(110)", "substrate": "InP", "face": "110", "method": "VASP 6.6.1. Each layer is strained to the substrate's lattice and relaxed in r²SCAN+rVV10. Its band edges are HSE06's, plus the shift that spin–orbit coupling gives the valence edge in r²SCAN. A superlattice of the two, relaxed in r²SCAN, lines them up. An alloy's conduction edge is the centre of its lowest unfolded valley. In the first layer, high levels have a lower weight in that centre, which falls to nothing between 1.2 and 1.6 eV above the mean energy of the lower half of the valley's weight. In both layers, the small cell gives only each valley's mean over its equivalent points, which is split as the same strain splits it in the parent crystals, by their HSE06 runs. A parent with no gap, or with no run under this sign of strain, takes a similar crystal's splitting. An alloy's valence edge comes from the centre of its cell's three top levels, split again by the standard three-band formula, with its parents' calculated splitting under this strain and the cell's own strength of spin–orbit coupling.", "check_against_measurements": {"summary": "Against 14 measured junctions between families, the barrier for holes missed by 0.38 eV on average and by up to 0.75. Ten have germanium or its tin alloy as one side, six of them from one laboratory, and all ten steps came out too large in size. Only two join a III–V to a II–VI, and both came out about 0.2 eV too small. The other two, with silicon and copper chloride, came out 0.6 eV too small, and silicon-rich layers were left out of these rules after that was seen. Ten were measured on (001), where the offset depends on the interface's make-up, and all were calculated on (110). Barriers for electrons missed by 0.34 on average, their changes were no better than predicting none, and the gaps weren't scored.", "properties": {"barrier for holes": {"bar": "missed, with values 0.38 eV off on average against a bar of 0.34, though its error in a change is 0.17 where predicting no change has 0.49", "least_change_taken_as_resolved": "0.65 eV"}}, "failed": {"barrier for electrons": "an error in a change of 0.34 eV, against a bar of 0.17 and 0.33 for predicting no change"}}, "limits": "The atoms are at rest and the interfaces abrupt. Each layer is taken as coherent and uniform, whether or not it could be grown so. This method's gaps are mostly too small, by up to about 0.3 eV in cubic III–V compounds, 0.5 in cubic II–VI ones and 0.9 in ZnO, so it can close a narrow gap that is really open. Real interfaces between families mix and dope each other, which is left out. Against the centre of the top levels in cells of 256 atoms, in r²SCAN without spin–orbit coupling, an alloy's valence edge was mostly within 0.04 eV, but up to 0.12 too low in alloys of very unlike anions, whose highest, partly localised level lay up to 0.18 above it. The small cell also mixes the valleys, so the conduction edge can lie 0.3 eV or more above the cell's lowest level, and is then uncertain by about 0.1. The check against measurements was made without the lower weight of high levels or the parents' splitting of the valleys, so it doesn't test those steps.", "definition": "A barrier is the step in energy that a carrier meets in passing from the first layer into the second, as the mean of the superlattice's two interfaces. For electrons it is the second layer's conduction edge less the first's, and for holes the first layer's valence edge less the second's.", "barriers_eV": {"HSE06": {"electrons": -0.324, "holes": 1.327}, "HSE06 with spin–orbit coupling": {"electrons": -0.324, "holes": 1.373}}, "alignment_as_calculated": "of type II, with electrons in the second layer and holes in the first, whose edges lie 0.41 eV apart (within the method's error of touching), though its smaller barrier is near enough to zero for the method's error to change the type", "first_layer": {"material": "In0.375Ga0.625P0.375Sb0.625", "cell": "one special quasirandom structure of 32 atoms", "unstrained_a_by_Vegards_law_A": 6.018, "mean_strain_in_plane_percent": -2.21, "strain_along_growth_axis_percent": 1.38, "mean_tensile_stress_in_plane_GPa": -2.8, "mean_bond_lengths_A": {"Ga–P": 2.401, "Ga–Sb": 2.615, "In–P": 2.544, "In–Sb": 2.752}, "band_gap_eV": {"HSE06": 0.853, "HSE06 with spin–orbit coupling": 0.734}, "HSE06_valleys_above_conduction_edge_eV": {"Γ": [0.0], "L": [0.54, 0.54, 0.15, 0.15], "X": [0.67, 0.67, 0.37], "Δ": [0.63, 0.63, 0.39]}, "splitting_of_top_two_valence_bands_from_its_parents_under_this_strain_eV": 0.146, "small_cells_own_highest_level_above_the_valence_edge_eV": 0.04, "structure_before_relaxing": {"cell_A": [[8.323, 0.0, 0.0], [0.0, 11.77, 0.0], [0.0, 0.0, 8.626]], "symbols": ["In", "P", "Ga", "Sb", "Ga", "Sb", "Ga", "Sb", "In", "Sb", "Ga", "Sb", "In", "Sb", "Ga", "Sb", "Ga", "P", "In", "Sb", "Ga", "P", "In", "P", "In", "P", "Ga", "P", "Ga", "Sb", "Ga", "Sb"], "positions_A": [[0.0, 0.0, 1.078], [0.0, 1.471, 3.235], [2.081, 2.942, 3.235], [2.081, 4.414, 1.078], [0.0, 0.0, 5.391], [0.0, 1.471, 7.547], [2.081, 2.942, 7.547], [2.081, 4.414, 5.391], [0.0, 5.885, 1.078], [0.0, 7.356, 3.235], [2.081, 8.828, 3.235], [2.081, 10.299, 1.078], [0.0, 5.885, 5.391], [0.0, 7.356, 7.547], [2.081, 8.828, 7.547], [2.081, 10.299, 5.391], [4.161, 0.0, 1.078], [4.161, 1.471, 3.235], [6.242, 2.942, 3.235], [6.242, 4.414, 1.078], [4.161, 0.0, 5.391], [4.161, 1.471, 7.547], [6.242, 2.942, 7.547], [6.242, 4.414, 5.391], [4.161, 5.885, 1.078], [4.161, 7.356, 3.235], [6.242, 8.828, 3.235], [6.242, 10.299, 1.078], [4.161, 5.885, 5.391], [4.161, 7.356, 7.547], [6.242, 8.828, 7.547], [6.242, 10.299, 5.391]]}, "structure_after_relaxing": {"cell_A": [[8.323, 0.0, 0.0], [0.0, 11.77, 0.0], [0.0, 0.0, 8.628]], "symbols": ["In", "P", "Ga", "Sb", "Ga", "Sb", "Ga", "Sb", "In", "Sb", "Ga", "Sb", "In", "Sb", "Ga", "Sb", "Ga", "P", "In", "Sb", "Ga", "P", "In", "P", "In", "P", "Ga", "P", "Ga", "Sb", "Ga", "Sb"], "positions_A": [[-0.135, -0.006, 1.231], [0.048, 1.442, 3.343], [2.124, 2.636, 3.278], [2.175, 4.114, 1.127], [0.018, 0.053, 5.221], [0.051, 1.437, 7.438], [2.303, 2.768, 7.527], [2.219, 4.283, 5.355], [0.096, 5.866, 1.066], [-0.018, 7.529, 3.23], [2.285, 8.777, 3.287], [2.186, 10.249, 1.116], [-0.127, 5.803, 5.386], [-0.064, 7.54, 7.545], [2.105, 8.927, 7.491], [2.129, 10.36, 5.339], [4.234, 0.082, 1.099], [4.107, 1.318, 3.252], [6.191, 2.802, 3.374], [6.213, 4.313, 1.095], [4.151, 0.178, 5.395], [4.143, 1.314, 7.545], [6.055, 2.959, 7.353], [6.074, 4.448, 5.308], [4.129, 6.039, 1.245], [4.218, 7.438, 3.343], [6.064, 8.941, 3.142], [6.07, 10.335, 1.153], [4.271, 5.953, 5.22], [4.189, 7.406, 7.451], [6.167, 9.093, 7.717], [6.202, 10.383, 5.377]]}}, "second_layer": {"material": "Zn0.75Cd0.25Se", "cell": "one special quasirandom structure of 32 atoms", "unstrained_a_by_Vegards_law_A": 5.764, "mean_strain_in_plane_percent": 2.1, "strain_along_growth_axis_percent": -1.61, "mean_tensile_stress_in_plane_GPa": 2.4, "mean_bond_lengths_A": {"Cd–Se": 2.638, "Zn–Se": 2.481}, "band_gap_eV": {"HSE06": 1.856, "HSE06 with spin–orbit coupling": 1.783}, "HSE06_valleys_above_conduction_edge_eV": {"Γ": [0.0], "L": [1.35, 1.35, 1.61, 1.61], "X": [1.87, 1.87, 1.83], "Δ": [2.0, 2.0, 1.97]}, "splitting_of_top_two_valence_bands_from_its_parents_under_this_strain_eV": 0.159, "small_cells_own_highest_level_above_the_valence_edge_eV": 0.001, "structure_before_relaxing": {"cell_A": [[8.323, 0.0, 0.0], [0.0, 11.77, 0.0], [0.0, 0.0, 8.051]], "symbols": ["Zn", "Se", "Zn", "Se", "Zn", "Se", "Zn", "Se", "Zn", "Se", "Zn", "Se", "Cd", "Se", "Cd", "Se", "Zn", "Se", "Zn", "Se", "Cd", "Se", "Zn", "Se", "Zn", "Se", "Zn", "Se", "Cd", "Se", "Zn", "Se"], "positions_A": [[0.0, 0.0, 1.006], [0.0, 1.471, 3.019], [2.081, 2.942, 3.019], [2.081, 4.414, 1.006], [0.0, 0.0, 5.032], [0.0, 1.471, 7.044], [2.081, 2.942, 7.044], [2.081, 4.414, 5.032], [0.0, 5.885, 1.006], [0.0, 7.356, 3.019], [2.081, 8.828, 3.019], [2.081, 10.299, 1.006], [0.0, 5.885, 5.032], [0.0, 7.356, 7.044], [2.081, 8.828, 7.044], [2.081, 10.299, 5.032], [4.161, 0.0, 1.006], [4.161, 1.471, 3.019], [6.242, 2.942, 3.019], [6.242, 4.414, 1.006], [4.161, 0.0, 5.032], [4.161, 1.471, 7.044], [6.242, 2.942, 7.044], [6.242, 4.414, 5.032], [4.161, 5.885, 1.006], [4.161, 7.356, 3.019], [6.242, 8.828, 3.019], [6.242, 10.299, 1.006], [4.161, 5.885, 5.032], [4.161, 7.356, 7.044], [6.242, 8.828, 7.044], [6.242, 10.299, 5.032]]}, "structure_after_relaxing": {"cell_A": [[8.323, 0.0, 0.0], [0.0, 11.77, 0.0], [0.0, 0.0, 8.021]], "symbols": ["Zn", "Se", "Zn", "Se", "Zn", "Se", "Zn", "Se", "Zn", "Se", "Zn", "Se", "Cd", "Se", "Cd", "Se", "Zn", "Se", "Zn", "Se", "Cd", "Se", "Zn", "Se", "Zn", "Se", "Zn", "Se", "Cd", "Se", "Zn", "Se"], "positions_A": [[-0.02, 0.012, 1.012], [-0.01, 1.478, 2.995], [2.056, 2.899, 2.949], [2.069, 4.457, 1.008], [-0.024, 0.009, 5.005], [-0.003, 1.465, 7.034], [2.057, 2.903, 7.081], [2.077, 4.229, 5.012], [-0.023, 5.837, 1.022], [0.002, 7.454, 2.886], [2.058, 8.86, 2.947], [2.087, 10.47, 1.091], [-0.017, 5.835, 4.97], [-0.112, 7.343, 7.12], [2.076, 8.809, 7.073], [1.966, 10.319, 4.92], [4.182, 0.028, 1.014], [4.165, 1.579, 2.902], [6.265, 2.879, 2.953], [6.253, 4.422, 1.026], [4.182, -0.009, 5.006], [4.161, 1.565, 7.128], [6.263, 2.893, 7.083], [6.244, 4.199, 5.008], [4.185, 5.851, 1.034], [4.156, 7.485, 2.908], [6.262, 8.853, 2.954], [6.239, 10.377, 1.002], [4.177, 5.835, 4.976], [4.286, 7.366, 7.117], [6.266, 8.85, 7.076], [6.35, 10.226, 5.018]]}}, "superlattice_before_relaxing": {"cell_A": [[8.323, 0.0, 0.0], [0.0, 11.77, 0.0], [0.0, 0.0, 33.297]], "symbols": ["In", "P", "Ga", "Sb", "Ga", "Sb", "Ga", "Sb", "In", "Sb", "Ga", "Sb", "In", "Sb", "Ga", "Sb", "Ga", "P", "In", "Sb", "Ga", "P", "In", "P", "In", "P", "Ga", "P", "Ga", "Sb", "Ga", "Sb", "In", "P", "Ga", "Sb", "Ga", "Sb", "Ga", "Sb", "In", "Sb", "Ga", "Sb", "In", "Sb", "Ga", "Sb", "Ga", "P", "In", "Sb", "Ga", "P", "In", "P", "In", "P", "Ga", "P", "Ga", "Sb", "Ga", "Sb", "Zn", "Se", "Zn", "Se", "Zn", "Se", "Zn", "Se", "Zn", "Se", "Zn", "Se", "Cd", "Se", "Cd", "Se", "Zn", "Se", "Zn", "Se", "Cd", "Se", "Zn", "Se", "Zn", "Se", "Zn", "Se", "Cd", "Se", "Zn", "Se", "Zn", "Se", "Zn", "Se", "Zn", "Se", "Zn", "Se", "Zn", "Se", "Zn", "Se", "Cd", "Se", "Cd", "Se", "Zn", "Se", "Zn", "Se", "Cd", "Se", "Zn", "Se", "Zn", "Se", "Zn", "Se", "Cd", "Se", "Zn", "Se"], "positions_A": [[8.188, 11.764, 1.231], [0.048, 1.442, 3.343], [2.124, 2.636, 3.278], [2.175, 4.114, 1.127], [0.018, 0.053, 5.221], [0.051, 1.437, 7.438], [2.303, 2.768, 7.527], [2.219, 4.283, 5.355], [0.096, 5.866, 1.066], [8.304, 7.529, 3.23], [2.285, 8.777, 3.287], [2.186, 10.249, 1.116], [8.196, 5.803, 5.386], [8.258, 7.54, 7.545], [2.105, 8.927, 7.491], [2.129, 10.36, 5.339], [4.234, 0.082, 1.099], [4.107, 1.318, 3.252], [6.191, 2.802, 3.374], [6.213, 4.313, 1.095], [4.151, 0.178, 5.395], [4.143, 1.314, 7.545], [6.055, 2.959, 7.353], [6.074, 4.448, 5.308], [4.129, 6.039, 1.245], [4.218, 7.438, 3.343], [6.064, 8.941, 3.142], [6.07, 10.335, 1.153], [4.271, 5.953, 5.22], [4.189, 7.406, 7.451], [6.167, 9.093, 7.717], [6.202, 10.383, 5.377], [8.188, 11.764, 9.859], [0.048, 1.442, 11.971], [2.124, 2.636, 11.906], [2.175, 4.114, 9.755], [0.018, 0.053, 13.849], [0.051, 1.437, 16.066], [2.303, 2.768, 16.155], [2.219, 4.283, 13.983], [0.096, 5.866, 9.694], [8.304, 7.529, 11.858], [2.285, 8.777, 11.915], [2.186, 10.249, 9.744], [8.196, 5.803, 14.014], [8.258, 7.54, 16.173], [2.105, 8.927, 16.119], [2.129, 10.36, 13.967], [4.234, 0.082, 9.727], [4.107, 1.318, 11.88], [6.191, 2.802, 12.002], [6.213, 4.313, 9.723], [4.151, 0.178, 14.023], [4.143, 1.314, 16.173], [6.055, 2.959, 15.981], [6.074, 4.448, 13.936], [4.129, 6.039, 9.873], [4.218, 7.438, 11.971], [6.064, 8.941, 11.77], [6.07, 10.335, 9.781], [4.271, 5.953, 13.848], [4.189, 7.406, 16.079], [6.167, 9.093, 16.345], [6.202, 10.383, 14.005], [8.303, 0.012, 18.268], [8.312, 1.478, 20.251], [2.056, 2.899, 20.205], [2.069, 4.457, 18.265], [8.298, 0.009, 22.261], [8.32, 1.465, 24.29], [2.057, 2.903, 24.337], [2.077, 4.229, 22.268], [8.3, 5.837, 18.278], [0.002, 7.454, 20.142], [2.058, 8.86, 20.203], [2.087, 10.47, 18.347], [8.306, 5.835, 22.226], [8.21, 7.343, 24.376], [2.076, 8.809, 24.329], [1.966, 10.319, 22.176], [4.182, 0.028, 18.27], [4.165, 1.579, 20.158], [6.265, 2.879, 20.21], [6.253, 4.422, 18.282], [4.182, 11.761, 22.262], [4.161, 1.565, 24.384], [6.263, 2.893, 24.339], [6.244, 4.199, 22.264], [4.185, 5.851, 18.29], [4.156, 7.485, 20.164], [6.262, 8.853, 20.21], [6.239, 10.377, 18.258], [4.177, 5.835, 22.232], [4.286, 7.366, 24.373], [6.266, 8.85, 24.332], [6.35, 10.226, 22.274], [8.303, 0.012, 26.289], [8.312, 1.478, 28.272], [2.056, 2.899, 28.225], [2.069, 4.457, 26.285], [8.298, 0.009, 30.282], [8.32, 1.465, 32.311], [2.057, 2.903, 32.358], [2.077, 4.229, 30.289], [8.3, 5.837, 26.299], [0.002, 7.454, 28.162], [2.058, 8.86, 28.224], [2.087, 10.47, 26.368], [8.306, 5.835, 30.247], [8.21, 7.343, 32.397], [2.076, 8.809, 32.35], [1.966, 10.319, 30.196], [4.182, 0.028, 26.29], [4.165, 1.579, 28.179], [6.265, 2.879, 28.23], [6.253, 4.422, 26.303], [4.182, 11.761, 30.282], [4.161, 1.565, 32.404], [6.263, 2.893, 32.36], [6.244, 4.199, 30.285], [4.185, 5.851, 26.311], [4.156, 7.485, 28.184], [6.262, 8.853, 28.231], [6.239, 10.377, 26.279], [4.177, 5.835, 30.252], [4.286, 7.366, 32.394], [6.266, 8.85, 32.352], [6.35, 10.226, 30.295]]}, "superlattice_after_relaxing": {"cell_A": [[8.323, 0.0, 0.0], [0.0, 11.77, 0.0], [0.0, 0.0, 33.297]], "symbols": ["In", "P", "Ga", "Sb", "Ga", "Sb", "Ga", "Sb", "In", "Sb", "Ga", "Sb", "In", "Sb", "Ga", "Sb", "Ga", "P", "In", "Sb", "Ga", "P", "In", "P", "In", "P", "Ga", "P", "Ga", "Sb", "Ga", "Sb", "In", "P", "Ga", "Sb", "Ga", "Sb", "Ga", "Sb", "In", "Sb", "Ga", "Sb", "In", "Sb", "Ga", "Sb", "Ga", "P", "In", "Sb", "Ga", "P", "In", "P", "In", "P", "Ga", "P", "Ga", "Sb", "Ga", "Sb", "Zn", "Se", "Zn", "Se", "Zn", "Se", "Zn", "Se", "Zn", "Se", "Zn", "Se", "Cd", "Se", "Cd", "Se", "Zn", "Se", "Zn", "Se", "Cd", "Se", "Zn", "Se", "Zn", "Se", "Zn", "Se", "Cd", "Se", "Zn", "Se", "Zn", "Se", "Zn", "Se", "Zn", "Se", "Zn", "Se", "Zn", "Se", "Zn", "Se", "Cd", "Se", "Cd", "Se", "Zn", "Se", "Zn", "Se", "Cd", "Se", "Zn", "Se", "Zn", "Se", "Zn", "Se", "Cd", "Se", "Zn", "Se"], "positions_A": [[8.202, 11.793, 1.368], [0.054, 1.582, 3.383], [2.126, 2.787, 3.286], [2.123, 4.2, 1.078], [0.03, 0.147, 5.237], [0.057, 1.525, 7.462], [2.296, 2.873, 7.564], [2.231, 4.38, 5.395], [0.024, 5.933, 1.091], [8.306, 7.605, 3.247], [2.298, 8.835, 3.37], [2.202, 10.324, 1.244], [8.207, 5.885, 5.407], [8.259, 7.626, 7.566], [2.101, 9.018, 7.57], [2.136, 10.436, 5.41], [4.276, 0.072, 1.409], [4.126, 1.469, 3.375], [6.21, 2.974, 3.38], [6.239, 4.252, 0.953], [4.147, 0.282, 5.471], [4.139, 1.424, 7.598], [6.065, 3.054, 7.413], [6.081, 4.546, 5.365], [4.181, 6.007, 1.264], [4.239, 7.485, 3.338], [6.077, 9.014, 3.211], [6.106, 10.353, 1.222], [4.279, 6.044, 5.25], [4.19, 7.505, 7.474], [6.173, 9.183, 7.74], [6.202, 10.484, 5.418], [8.188, 11.859, 9.884], [0.047, 1.529, 11.998], [2.119, 2.721, 11.926], [2.168, 4.222, 9.788], [0.025, 0.175, 13.902], [0.053, 1.516, 16.149], [2.226, 2.951, 16.154], [2.211, 4.408, 13.958], [0.086, 5.971, 9.733], [8.291, 7.653, 11.886], [2.281, 8.885, 11.987], [2.191, 10.35, 9.813], [8.2, 5.916, 14.022], [8.304, 7.435, 16.32], [2.093, 8.917, 16.187], [2.122, 10.438, 14.07], [4.237, 0.181, 9.749], [4.109, 1.415, 11.883], [6.194, 2.902, 12.091], [6.213, 4.403, 9.796], [4.124, 0.311, 14.019], [4.091, 1.518, 16.095], [6.09, 3.08, 16.098], [6.074, 4.559, 14.027], [4.132, 6.138, 9.895], [4.217, 7.547, 11.987], [6.053, 9.062, 11.776], [6.07, 10.437, 9.789], [4.265, 6.072, 13.869], [4.176, 7.361, 16.166], [6.223, 8.965, 16.171], [6.192, 10.496, 14.006], [8.321, -0.072, 18.193], [8.312, 1.363, 20.212], [2.061, 2.765, 20.166], [2.103, 4.356, 18.261], [8.293, -0.062, 22.233], [8.317, 1.372, 24.268], [2.06, 2.8, 24.305], [2.078, 4.116, 22.221], [8.343, 5.794, 18.294], [0.007, 7.392, 20.181], [2.061, 8.793, 20.147], [2.113, 10.343, 18.212], [8.299, 5.721, 22.226], [8.212, 7.259, 24.353], [2.076, 8.727, 24.232], [1.969, 10.268, 22.097], [4.142, 0.072, 17.964], [4.16, 1.457, 20.012], [6.256, 2.751, 20.172], [6.227, 4.454, 18.382], [4.191, 11.699, 22.173], [4.161, 1.456, 24.34], [6.258, 2.793, 24.305], [6.236, 4.083, 22.223], [4.141, 5.841, 18.272], [4.147, 7.43, 20.169], [6.252, 8.782, 20.181], [6.193, 10.362, 18.231], [4.176, 5.729, 22.202], [4.282, 7.279, 24.335], [6.264, 8.765, 24.307], [6.349, 10.153, 22.247], [8.302, -0.086, 26.267], [8.307, 1.399, 28.23], [2.057, 2.813, 28.182], [2.071, 4.366, 26.242], [8.289, -0.113, 30.206], [8.327, 1.295, 32.254], [2.099, 2.689, 32.289], [2.085, 4.109, 30.272], [8.301, 5.749, 26.272], [0.002, 7.338, 28.148], [2.061, 8.743, 28.133], [2.086, 10.366, 26.292], [8.298, 5.72, 30.25], [8.152, 7.449, 32.257], [2.066, 8.842, 32.267], [1.965, 10.243, 30.062], [4.18, -0.067, 26.271], [4.162, 1.481, 28.168], [6.256, 2.793, 28.147], [6.247, 4.341, 26.24], [4.186, 11.639, 30.271], [4.201, 1.327, 32.497], [6.264, 2.684, 32.218], [6.236, 4.081, 30.212], [4.182, 5.772, 26.277], [4.156, 7.367, 28.178], [6.26, 8.739, 28.236], [6.237, 10.272, 26.274], [4.184, 5.731, 30.277], [4.3, 7.426, 32.322], [6.209, 9.023, 32.529], [6.348, 10.139, 30.289]]}, "run_times": ["r²SCAN+rVV10 relaxation of a strained layer in VASP, 2 runs (32 atoms): 1,578 to 3,271 s each on 16 vCPUs (AMD EPYC).", "r²SCAN and HSE06 levels of a strained layer in VASP, 2 runs (32 atoms): 2,485 to 3,214 s each on 16 vCPUs (AMD EPYC, Intel Xeon).", "r²SCAN levels of a strained layer, without and with spin–orbit coupling, in VASP, 2 runs (32 atoms): 549 to 1,079 s each on 16 vCPUs (AMD EPYC).", "r²SCAN relaxation of the superlattice in VASP (128 atoms): 4,716 s on 60 vCPUs (AMD EPYC)."]}